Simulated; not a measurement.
{"formula": "Rb3Cd2ZnF9", "space_group": "P-3m1", "property": "orbital make-up of the electronic states", "method": {"name": "r²SCAN, with Löwdin's projections of the states", "program": "our DFT code", "known_error": "In our tests on 61 crystals, our DFT code and VASP agreed within 0.05 eV on a centre and 1 point on a share nine times in ten, but another choice of orbitals often changes a share by 10 to 60% of itself, and typically moves a centre by 0.1 eV, or by 0.3 for an early metal's d and 0.7 for a metal's p."}, "notes": ["Our DFT code projects the states on free atoms' orbitals, made orthogonal by Löwdin's method, and our own script averages over energy, so counts and shares are approximate.", "A shell's centre is the mean energy of the middle 80% of its filled states, over all its element's atoms, and its marks are the means around their 10% and 90% points. Its count includes its share of the bonds, so a formally empty shell has one too.", "What a shell has below the lowest energy that is counted, as in the 2s bands of N, O and F, is left out, so its count can be short.", "In our tests against measurement (in arXiv:1505.05245 and arXiv:2007.11150), r²SCAN put the d states of Zn and Cd 1.6 to 3.2 eV too high.", "Energies are from the valence-band top, and states are counted down to −12 eV, or −17 for Rb 4p, Cd 4d and Zn 3d. A shell may have gaps between its marks, so its centre is a mean and needn't be a level. Weight in a distant band can pull a mark far out, and the centre too.", "The shares of the highest filled and the lowest empty state are means over any states that are degenerate with them. Those within 0.3 eV can differ, since a flatter band nearby can outweigh that state.", "These states are calculated without spin–orbit coupling, which would split Rb 4p.", "The remaining notes are on the crystal's structure and ground state.", "The gap of a halide in r²SCAN is typically 25 to 35% too narrow, by our tests."], "caution": "Some of these results are doubtful; see the notes after them.", "values": {"filled_shells": {"Rb 4p": {"electrons_per_atom": 6.0, "centre_eV": -8.08, "lower_mark_eV": -8.2, "upper_mark_eV": -7.9}, "Cd 4d": {"electrons_per_atom": 9.9, "centre_eV": -5.46, "lower_mark_eV": -6.3, "upper_mark_eV": -2.8}, "Zn 3d": {"electrons_per_atom": 10.0, "centre_eV": -2.98, "lower_mark_eV": -4.3, "upper_mark_eV": -1.0}, "F 2p": {"electrons_per_atom": 5.8, "centre_eV": -2.22, "lower_mark_eV": -4.6, "upper_mark_eV": -1.3}}, "shares_within_0.3_eV_of_the_valence_band_top_percent": {"F 2p": 65, "Zn 3d": 23, "Cd 4d": 12, "the rest": 1}, "shares_within_0.3_eV_of_the_conduction_band_bottom_percent": {"F 2p": 2, "the rest": 98}, "shares_of_the_highest_filled_state_percent": {"F 2p": 66, "Zn 3d": 20, "Cd 4d": 13, "the rest": 1}, "shares_of_the_lowest_empty_state_percent": {"the rest": 100}}, "structure": {"cell": {"a": 6.085, "c": 7.467}, "sites": [["Rb", "1a", 0, 0, 0], ["Rb", "2d", "1/3", "2/3", 0.3326], ["Cd", "2d", "1/3", "2/3", 0.8213], ["Zn", "1b", 0, 0, 0.5], ["F", "3e", 0.5, 0, 0], ["F", "6i", 0.1584, 0.8416, 0.656]], "relaxed_in": "r²SCAN", "starting_structure": "a calculated one from the Alexandria database"}, "ground_state": {"method": "r²SCAN", "program": "our DFT code", "energy_above_hull_meV_per_atom": 1, "magnetic_order": "none"}, "notes_on_the_results": {"notes": ["The highest energy at which Rb 4p holds most of the states is −7.89 eV, and the next band begins 1.35 eV above that.", "The rest of the states lies in shells that aren't named, such as most elements' outer s, or in no orbital, as between the atoms. At the conduction-band bottom it is so large that the named shells are a poor description. Most metals' empty p shells aren't projected on, so their neighbours' counts and shares take in part of that weight."]}, "run_times": {"this_property": ["Our DFT code, r²SCAN single point with density of states (15 atoms, 100 k-points, 968-point k-mesh for the density of states): 25 s on 16 vCPUs (Intel Xeon)."]}}